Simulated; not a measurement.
{"formula": "Ga2SbP", "space_group": "P-4m2", "property": "Seebeck coefficient against doping and temperature", "of": {"carriers": "electrons"}, "method": {"name": "Boltzmann equation at a constant relaxation time, on r²SCAN's bands with spin–orbit coupling and without rVV10", "program": "The DFT code and BoltzTraP2 26.3.1", "known_error": "In our tests on 18 doped crystals with gaps under 1 eV in r²SCAN, it missed 76 measured coefficients by 24 μV/K in the median, and nine in ten by under 100."}, "notes": ["BoltzTraP2 interpolated the bands from 228 k-points that symmetry leaves distinct, and misses further points near the edges by about 1 meV.", "The undoped values hang on the gap, and the coefficient above all on the assumption that electrons and holes have the same relaxation time. At 300 K they hold only for a perfect crystal, since a real one's defects can outnumber so few carriers.", "Each mass is that of one parabolic band with as many electrons and the same conductivity or Seebeck coefficient. Those are of the electrons alone, and count the undoped crystal's own among them.", "The values without an axis are for grains of all orientations side by side.", "While one sign of carrier conducts, the coefficient depends on how the relaxation time changes with energy, and not on its length. The second set of values has scattering in proportion to the density of states, which in doped crystals missed measurements by more, nearly always falling short, and sometimes had the wrong sign.", "Doping only moves the Fermi level in the static crystal's bands, which is crude at 10²¹ per cm³. Phonon drag and polarons are left out, and whether the crystal can be so doped or so heated isn't calculated.", "The remaining notes are on the crystal's structure and ground state.", "With spin–orbit coupling a gap in r²SCAN+rVV10 is usually too narrow, so it needn't be nearer the real one than the gap without."], "caution": "Some of these results are doubtful; see the notes after them.", "values": {"net_doping_per_cm3": [1e+18, 1e+19, 1e+20, 1e+21], "seebeck_coefficient_microvolt_per_K": {"300 K": [-274, -148, -56, null], "600 K": [-392, -246, -112, null], "900 K": [-182, -300, -169, null]}, "seebeck_coefficient_with_scattering_by_density_of_states_microvolt_per_K": {"300 K": [-134, -32, -15, null], "600 K": [-255, -110, -34, null], "900 K": [-166, -168, -59, null]}, "seebeck_coefficient_by_axis_microvolt_per_K": {"a": {"300 K": [-274, -149, -58, null], "600 K": [-393, -250, -117, null], "900 K": [-179, -305, -174, null]}, "c": {"300 K": [-274, -146, -50, null], "600 K": [-391, -238, -101, null], "900 K": [-189, -288, -153, null]}}, "conductivity_over_relaxation_time_1e18_per_ohm_m_s": {"300 K": [0.22, 1.8, 12, null], "600 K": [0.17, 1.5, 12, null], "900 K": [0.47, 1.4, 11, null]}, "conductivity_over_relaxation_time_by_axis_1e18_per_ohm_m_s": {"a": {"300 K": [0.23, 1.8, 13, null], "600 K": [0.18, 1.6, 13, null], "900 K": [0.51, 1.5, 12, null]}, "c": {"300 K": [0.2, 1.6, 10, null], "600 K": [0.15, 1.3, 9.5, null], "900 K": [0.38, 1.1, 8.5, null]}}, "undoped_seebeck_coefficient_microvolt_per_K": {"300 K": -227, "600 K": -149, "900 K": -106}, "undoped_seebeck_coefficient_with_scattering_by_density_of_states_microvolt_per_K": {"300 K": -397, "600 K": -193, "900 K": -136}, "undoped_seebeck_coefficient_by_axis_microvolt_per_K": {"a": {"300 K": -164, "600 K": -131, "900 K": -102}, "c": {"300 K": -410, "600 K": -199, "900 K": -118}}, "undoped_conductivity_over_relaxation_time_1e18_per_ohm_m_s": {"300 K": 0.00047, "600 K": 0.059, "900 K": 0.43}, "undoped_conductivity_over_relaxation_time_by_axis_1e18_per_ohm_m_s": {"a": {"300 K": 0.00052, "600 K": 0.064, "900 K": 0.47}, "c": {"300 K": 0.00036, "600 K": 0.048, "900 K": 0.35}}, "undoped_carriers_of_each_sign_per_cm3": {"300 K": 1300000000000000.0, "600 K": 2.3e+17, "900 K": 2.1e+18}, "fermi_level_above_the_conduction_band_bottom_eV": {"300 K": [0.01, 0.09, 0.25, null], "600 K": [-0.09, 0.04, 0.23, null], "900 K": [-0.14, -0.03, 0.19, null]}, "conductivity_mass_in_electron_masses": {"300 K": [0.13, 0.16, 0.23, null], "600 K": [0.17, 0.19, 0.24, null], "900 K": [0.22, 0.22, 0.26, null]}, "seebeck_mass_in_electron_masses": {"300 K": [0.18, 0.28, 0.41, null], "600 K": [0.3, 0.33, 0.45, null], "900 K": [0.4, 0.41, 0.52, null]}, "highest_power_factor_over_relaxation_time_1e10_W_per_m_K2_s": {"300 K": 6.3, "600 K": 28, "900 K": 63}, "doping_at_that_power_factor_per_cm3": {"300 K": 6e+20, "600 K": 7e+20, "900 K": 8e+20}, "seebeck_coefficient_at_that_power_factor_microvolt_per_K": {"300 K": -35, "600 K": -72, "900 K": -103}, "with_a_coefficient_of_at_least_100_microvolt_per_K": {"highest_power_factor_over_relaxation_time_1e10_W_per_m_K2_s": {"300 K": 4.3, "600 K": 15}, "doping_at_that_power_factor_per_cm3": {"300 K": 3e+19, "600 K": 1e+20}, "seebeck_coefficient_at_that_power_factor_microvolt_per_K": {"300 K": -105, "600 K": -101}}, "gap_of_these_bands_eV": 0.36}, "structure": {"cell": {"a": 4.075, "c": 5.787}, "sites": [["Ga", "2g", 0, 0.5, 0.2761], ["Sb", "1a", 0, 0, 0], ["P", "1c", 0.5, 0.5, 0.5]], "relaxed_in": "r²SCAN+rVV10", "starting_structure": "a calculated one from the Open Quantum Materials Database"}, "ground_state": {"method": "r²SCAN+rVV10", "program": "dft", "energy_above_hull_meV_per_atom": 77, "magnetic_order": "none"}, "notes_on_the_results": {"notes": ["The undoped crystal's own electrons and holes change the coefficient by 10 μV/K or more up to 10¹⁸ per cm³ at 600 K and up to 10¹⁹ at 900 K, and the second set's often at heavier doping and lower temperature too. Those values hang on the gap, and on giving electrons and holes the same relaxation time. r²SCAN usually makes a gap too narrow. HSE06 gives these bands a gap of 0.68 eV.", "The bands have a gap of 0.36 eV, against a gap of 0.53 eV without spin–orbit coupling.", "Within 0.3 eV of their bottom, the conduction bands have minima at Γ (one valley) and at R (2 valleys, 0.07 eV higher). Valleys with a barrier of under 15 meV between them count as one.", "A null Seebeck coefficient at one doping is where the Fermi level would lie over 0.5 eV beyond the gap, which wasn't calculated.", "The highest power factor is sought among the dopings of 10¹⁷ to 10²¹ per cm³ that give the coefficient the carriers' own sign, and leave the Fermi level within 0.5 eV of the gap. At 300, 600 and 900 K it is still rising at one of those limits. At 300 and 600 K its coefficient is under 100 μV/K in size, so the carriers' own conduction of heat would leave a poor thermoelectric.", "The remaining notes are on the crystal's structure and ground state.", "In r²SCAN+rVV10, a gap as narrow as this crystal's is often half the real one, or less."]}, "run_times": {"this_property": ["r²SCAN single point, 2 runs (4 atoms): 6 s (96 k-points) and 8 s (392 k-points) on 4 vCPUs (AMD EPYC).", "r²SCAN single point with band energies, 2 runs (4 atoms, 256 k-points): 7 s (bands at 13 k-points) and 14 s (bands at 144 k-points) on 4 vCPUs (AMD EPYC).", "r²SCAN+SOC single point with band energies, 2 runs (4 atoms, 245 k-points): 13 s (bands at 35 k-points) and 16 s (bands at 50 k-points) on 4 vCPUs (AMD EPYC).", "r²SCAN+SOC single point with band energies, 2 runs (4 atoms, 245 k-points): 8 s (bands at 86 k-points) and 9 s (bands at 81 k-points) on 16 vCPUs (AMD EPYC).", "BoltzTraP2, band interpolation and Boltzmann transport (4 atoms, 12 bands, 228 irreducible k-points): 17 s on 4 vCPUs (Intel Xeon).", "BoltzTraP2, band interpolation and search for valleys (4 atoms, 12 bands, 228 irreducible k-points): 18 s on 4 vCPUs (Intel Xeon).", "Together these used 11 vCPU-minutes."]}}